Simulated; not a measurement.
{"formula": "AgIn3P2Se2", "space_group": "P-4m2", "property": "point defect", "of": {"defect": "O on P's site"}, "method": {"name": "r²SCAN+rVV10 supercell at one k-point, searched from several starting structures in PBEsol, corrected for its size, and set against HSE06's band edges", "program": "VASP 6.6.1, with our DFT code for the band edges and the permittivity, and pydefect 0.10.1 for the correction"}, "notes": ["O₂ is taken as no richer than at 1000 K and 1 bar, and all else is at 0 K.", "The remaining notes are on the crystal's structure and ground state.", "r²SCAN+rVV10 puts Cu's and Ag's filled d levels too high, so such a compound's gap is typically 0.6 to 1.1 eV too narrow, and can close."], "caution": "Some of these results are doubtful; see the notes after them.", "values": {"host_band_gap_eV": 0.94, "stable_charges": [0], "further_charges_may_be_stable": true, "transition_levels": [], "formation_energy_with_fermi_level_at_valence_band_top_eV": {"0": 2.35, "-1": 3.4}, "formation_energy_with_fermi_level_in_mid_gap_eV": 2.35, "growth_for_these_energies": {"favours_the_defect": "most", "chemical_potentials_from_elements_at_0_K_eV": {"O": -3.28, "P": -0.06}, "in_equilibrium_with": ["the phases into which the crystal would decompose, in its place", "elemental Ag", "solid AgP₂ from the Materials Project", "solid InP from the Materials Project", "solid InPO₄ from the Materials Project"]}, "unpaired_electrons": {"0": 1}}, "structure": {"cell": {"a": 4.175, "c": 12.172}, "sites": [["Ag", "1a", 0, 0, 0], ["In", "1d", 0, 0, 0.5], ["In", "2f", 0.5, 0.5, 0.2597], ["P", "2g", 0, 0.5, 0.3795], ["Se", "2g", 0, 0.5, 0.8686]], "relaxed_in": "r²SCAN+rVV10", "starting_structure": "a calculated one, made by putting other elements into a structure from the Materials Project or the Crystallography Open Database and relaxing it with the learned potential PET-OMat"}, "ground_state": {"method": "r²SCAN+rVV10", "program": "our DFT code", "energy_above_hull_meV_per_atom": 12, "magnetic_order": "none"}, "notes_on_the_results": {"notes": ["Charges from +1 to −1 were calculated, in a supercell of 64 atoms whose images lie 11.8 Å apart. There, at one mean-value k-point, away from Γ, VASP relaxed ten defect structures with PBEsol, and then, with r²SCAN+rVV10, the best at each charge that the defect held. A relaxation stops, often at its first step in the second functional, once it is predicted to gain under 4 meV more in the first or 8 meV in the second, and that gain is counted. One that runs out of steps may have up to 50 meV left. The size correction (after Kumagai and Oba) uses a static permittivity of 10.3 to 11.2 by axis, from our DFT code's perturbation theory with r²SCAN. That functional gives this crystal a direct gap of only 0.47 eV, so the permittivity is a rough one, from a coarse k-mesh that avoids the points of high symmetry.", "Aligned by the mean electrostatic potential, HSE06's valence-band top lies 0.33 eV below r²SCAN+rVV10's, and its conduction-band bottom 0.18 eV above r²SCAN+rVV10's, whose gap is 0.43 eV with the supercell's settings. Unless it is said below, a deep level stays put while those edges move, so its depth changes by that edge's shift.", "The defect is neutral at every Fermi level, with no level in the gap. No negative state was found to be stable in the gap (though the crossing (0/−1) lies only 0.12 eV inside the conduction band). It isn't clear whether one of its orbitals shifts with a band edge from r²SCAN to HSE06, which leaves its donor level (between 0.18 and 0.94 eV below the conduction-band bottom) unsettled.", "At a charge of 0, with one unpaired electron and 32% of the atoms' spin on four In, it has 4 In at 2.26 to 2.30 Å, where P had 4 In at 2.55 Å.", "These energies put the crystal 12 meV per atom above its competing phases of other formulas, which is within the functional's error, so it is taken as level with them, which narrows the chemical potentials' range or fixes them.", "These further numbers aren't settled. A state at a charge of +1 isn't counted, since a carrier is too loosely held for this method to be trusted on its energy. If it is counted, then by r²SCAN+rVV10's own states, at +1, 0 and −1, (+1/0) lies 0.10 eV above the valence-band top. A carrier in a wide orbital is counted from its band edge there, and moves with it from r²SCAN to HSE06. The energy of so spread a hole depends on the cell. At its one k-point, the perfect crystal's highest filled level lies 0.09 eV below the valence-band top.", "In our runs such a defect very seldom keeps an odd electron at every Fermi level, so another stable charge and its level may well have been missed. Only the nearest neighbours are listed, so longer bonds may be left out."], "on_the_method": {"known_error": "Twenty donors' levels were 0.15 eV from measured ones on average, but the seven deeper than 0.1 eV were 0.4 off and the worst 1.4; formation energies were 0.5 eV off for Schottky and Frenkel pairs, nearly all in halides, and a like calculation of neutral oxygen vacancies was 0.8 eV off."}}, "run_times": {"this_property": ["Our DFT code, r²SCAN single point, 2 runs (8 atoms): 8 s (50 k-points) and 14 s (243 k-points) on 4 vCPUs (AMD EPYC).", "Our DFT code, r²SCAN single point with band energies, 2 runs (8 atoms, 128 k-points): 12 s (bands at 3 k-points) and 20 s (bands at 78 k-points) on 4 vCPUs (AMD EPYC).", "Our DFT code, HSE06 single point, 2 runs (8 atoms, 147 k-points): 49 to 68 s each on 16 vCPUs (AMD EPYC).", "Our DFT code, r²SCAN single point with band energies (8 atoms, 147 k-points, bands at 4 k-points): 12 s on 4 vCPUs (AMD EPYC).", "Our DFT code, r²SCAN DFPT permittivity and Born charges with their ground state (8 atoms, 36 k-points): 3.8 min on 4 vCPUs (AMD EPYC).", "Our DFT code, r²SCAN DFPT Γ-point phonons with their ground state (8 atoms, 36 k-points): 12 min on 4 vCPUs (AMD EPYC).", "pydefect, finite-size charge corrections, 10 runs: 2 to 3 s each on 4 vCPUs (AMD EPYC), summing to 26 s.", "Its runs, timed or not, include those on the perfect crystal, and any on an element, but not those behind its hull of competing phases."]}}